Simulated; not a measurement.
{"formula": "Ti3Ru2Pd", "space_group": "P4/mmm", "property": "plasma frequency and Fermi velocity", "method": {"name": "r²SCAN", "program": "The DFT code and BoltzTraP2 26.3.1", "known_error": "In our tests on 28 metals, its plasma frequencies missed the measured ones by 13% in the median and were mostly too high, most of all in the magnets Fe and FeSn, at 1.7 and 2.6 times the measured."}, "notes": ["BoltzTraP2 interpolated the bands from 528 irreducible k-points. The sums over the Fermi surface are at 300 K, without spin–orbit coupling. The plasma frequency is Drude's, unscreened. All electrons are taken to have one mean free path λ, which isn't calculated. Correlations that make electrons heavier are left out."], "structure": {"cell": {"a": 3.08, "c": 9.371}, "sites": [["Ti", "1a", 0, 0, 0], ["Ti", "2g", 0, 0, 0.3232], ["Ru", "2h", 0.5, 0.5, 0.1648], ["Pd", "1d", 0.5, 0.5, 0.5]], "relaxed_in": "r²SCAN", "starting_structure": "a calculated one from the Alexandria database"}, "values": {"plasma_frequency_eV": 4.05, "rms_fermi_velocity_1e5_m_per_s": 3.25, "resistivity_times_mean_free_path_1e-16_ohm_m2": 10.7, "lowest_plasma_frequency_eV": 3.98, "highest_plasma_frequency_eV": 4.18, "resistivity_times_mean_free_path_along_best_axis_1e-16_ohm_m2": 9.74, "resistivity_times_mean_free_path_along_worst_axis_1e-16_ohm_m2": 11.3}, "ground_state": {"method": "r²SCAN", "program": "dft", "energy_above_hull_meV_per_atom": 48, "magnetic_order": "none"}, "notes_on_the_results": {"notes": ["The plasma frequency is 3.98 eV in the ab plane and 4.18 along c, with a root mean square of 4.05. On their own k-mesh, these sums have 0.88 states per eV and atom at the Fermi level.", "The resistivity times λ is 11.3 × 10⁻¹⁶ Ω m² in the ab plane and 9.74 along c, with a harmonic mean of 10.7."]}, "run_times": {"this_property": ["r²SCAN single point with band energies, 4 runs (6 atoms, 486 k-points): from 11 s (bands at 98 k-points) to 24 s (bands at 320 k-points) on 4 vCPUs (AMD EPYC), summing to 73 s.", "r²SCAN single point with band energies (6 atoms, 486 k-points, bands at 528 k-points): 10 s on 16 vCPUs (AMD EPYC).", "BoltzTraP2, band interpolation and Boltzmann transport, 3 runs (6 atoms): from 3 s (5 bands, 98 irreducible k-points) to 4 s (6 bands, 528 irreducible k-points) on 4 vCPUs (AMD EPYC), summing to 11 s.", "Together these used 8.3 vCPU-minutes."]}}